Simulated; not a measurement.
{"material": "amorphous Sn₇₀In₂₀Zn₁₀ oxide", "nominal_atomic_percent": {"In": 7.14, "O": 64.29, "Sn": 25.0, "Zn": 3.57}, "how_its_cells_were_made": "The learned potential PET-MAD-S 1.6 cooled 6 melts of about 100 atoms (starting temperature 3300 to 3700 K) at 73 to 220 K/ps, with its pressure corrected to DFT's, to 45% of their starting temperature, and then to 300 K in a few ps. VASP, in r²SCAN+rVV10 without spin, then relaxed each glass's atoms and volume at 0 K. Springs kept the hot anions from pairing. So fast a quench leaves more disorder than a real glass has, and the composition may really crystallise or unmix.", "cell": "Number 5 of 6. One cell's values scatter about the glass's.", "atoms_in_the_cell": {"In": 8, "O": 66, "Sn": 25, "Zn": 4}, "structure": {"method": "A learned potential's quench, last relaxed in r²SCAN+rVV10 by our DFT code.", "cubic_cell_side_angstrom": 10.935, "positions_angstrom": {"In": [[0.14, 5.06, 8.91], [9.1, 10.0, 10.28], [1.93, 2.53, 5.98], [9.31, 8.69, 2.33], [2.05, 0.9, 3.06], [3.22, 10.22, 8.14], [6.75, 0.15, 8.12], [8.45, 8.51, 6.92]], "O": [[10.51, 8.89, 0.54], [7.27, 8.88, 3.2], [2.34, 5.01, 10.49], [4.21, 4.1, 2.12], [2.93, 7.32, 3.73], [4.11, 8.27, 8.91], [1.66, 4.03, 7.7], [0.59, 7.56, 5.01], [5.07, 6.25, 5.26], [6.82, 9.07, 8.27], [6.1, 0.44, 3.06], [4.1, 5.42, 8.53], [1.22, 5.75, 2.48], [0.26, 4.81, 5.41], [4.9, 9.29, 0.82], [9.37, 2.24, 0.84], [7.05, 6.51, 9.09], [1.93, 0.93, 7.48], [10.58, 2.95, 9.28], [0.76, 3.53, 1.24], [8.71, 1.54, 3.88], [2.7, 6.63, 6.31], [3.86, 2.94, 7.03], [4.8, 3.19, 9.96], [7.42, 8.6, 0.07], [2.34, 2.16, 10.22], [2.04, 9.72, 2.54], [10.08, 7.1, 7.24], [8.19, 0.91, 9.55], [0.68, 0.71, 1.47], [5.47, 0.42, 6.19], [7.42, 1.85, 7.13], [6.92, 5.27, 3.21], [10.25, 10.13, 3.49], [3.68, 1.37, 1.62], [2.41, 7.97, 0.6], [5.3, 7.15, 2.54], [2.76, 9.22, 6.31], [4.82, 6.51, 10.86], [8.12, 10.28, 5.69], [4.47, 9.43, 3.88], [6.74, 2.85, 1.97], [6.0, 2.94, 4.48], [6.04, 8.47, 5.65], [2.86, 4.33, 4.97], [9.6, 4.15, 3.06], [0.08, 0.23, 9.99], [2.86, 10.49, 10.39], [8.25, 4.01, 5.53], [8.48, 10.57, 1.35], [10.03, 5.53, 10.65], [5.96, 4.34, 7.17], [9.44, 9.77, 8.27], [9.07, 6.74, 1.86], [0.69, 1.41, 4.62], [7.53, 3.35, 9.45], [1.38, 6.74, 8.7], [0.05, 9.93, 6.08], [3.47, 1.75, 4.27], [6.08, 0.78, 0.29], [8.31, 7.04, 5.3], [6.93, 4.95, 0.27], [9.35, 4.63, 7.79], [1.3, 9.28, 8.5], [4.78, 0.51, 8.81], [10.06, 1.45, 6.96]], "Sn": [[5.61, 5.4, 1.63], [6.29, 10.25, 4.71], [4.92, 2.23, 2.93], [5.7, 2.45, 6.37], [6.07, 4.75, 9.23], [3.99, 8.04, 5.34], [8.94, 2.69, 8.12], [3.68, 8.43, 2.21], [9.46, 5.49, 5.98], [6.65, 7.02, 4.17], [9.82, 0.45, 5.15], [1.63, 5.88, 4.45], [1.3, 9.82, 0.46], [0.21, 10.9, 7.93], [4.11, 1.13, 10.63], [2.99, 6.85, 9.9], [7.53, 2.2, 0.16], [0.34, 2.07, 10.9], [4.03, 5.04, 6.48], [5.9, 8.05, 9.78], [10.42, 5.15, 1.64], [7.9, 3.45, 3.68], [1.05, 7.9, 7.02], [6.55, 10.07, 1.54], [3.02, 3.64, 9.08]], "Zn": [[2.43, 4.43, 1.46], [0.93, 9.26, 4.24], [8.31, 6.42, 10.87], [9.69, 0.94, 2.29]]}}, "density": {"method": "The volume that VASP's r²SCAN+rVV10 gave after the learned potential's quench.", "known_error": "It was 4% from the measured density (root mean square) in 45 oxide glasses and dense films.", "g_per_cm3": 6.61}, "thermal_conductivity": {"method": "Calculated by the harmonic theory of Allen and Feldman, in r²SCAN+rVV10 without spin, by our plane-wave PAW DFT code. That relaxed the cell's atoms again at its volume, to 0.003 eV/Å, and found its force constants by perturbation theory, at 500 eV and Γ. They were interpolated to 4×4×4 wavevectors, with the long-ranged forces of the Born charges. A mode's diffusivity sums its couplings to the others by the heat flux, and we gave that sum's delta function a Gaussian's standard deviation of 1 meV, which is four spacings of the lower half of the modes. The modes have Bose–Einstein statistics, and the structure is frozen at every temperature. Anharmonicity, the long free paths of sound waves, any electrons' heat and a film's interfaces are left out.", "known_error": "It usually reads low, and it failed its check on films. For about 55 bulk oxide glasses at room temperature, it gave a median 0.8 of the measured value, and 0.65 to 1.1 for eight in ten. About a quarter of those were measured as diffusivities, which we multiplied by our own heat capacities. For 19 oxide and nitride films the median was 0.8 too, but that range was 0.5 to 1.6, and it predicted the changes between one laboratory's films no better than assuming none. In–Zn and In–Ga–Zn oxides read 0.45 to 0.75, and no oxide of Hf or Zr could be checked. Other temperatures are nearly unchecked, and the cold values can be much lower still, as Si₃N₄'s was at 100 K.", "at_300_k_w_per_m_k": 0.795, "along_x_y_and_z_at_300_k_w_per_m_k": [0.852, 0.758, 0.774], "by_temperature_w_per_m_k": {"100 K": 0.437, "150 K": 0.579, "200 K": 0.677, "250 K": 0.746, "300 K": 0.795, "400 K": 0.854, "500 K": 0.886, "600 K": 0.905}}, "dielectric_response": {"method": "Perturbation theory in r²SCAN+rVV10 by our DFT code, on a shifted 2×2×2 mesh, with the ions' part from the harmonic modes at Γ. One soft mode can dominate that part in a cell.", "known_error": "These weren't themselves checked against measurements. In 356 oxide cells both constants were a median 2% above those of a method in VASP, whose static constant erred by about 25% against measured oxides. That one was 1.6 to 1.8 times too high for five of nine films with much La or Zr, and only 0.4 to 0.6 of the four highest measured constants, those of Nb₂O₅, SrTa₂O₆, LaLuO₃ and a bismuth borate.", "electronic_dielectric_constant": 4.35, "static_dielectric_constant": 23.1, "mean_born_charges_e": {"In": 3.37, "O": -2.09, "Sn": 4.09, "Zn": 2.2}}, "notes_on_the_results": {"remarks": ["1 of the 6 melts showed Bragg peaks at first, and ended amorphous only when cooled again, faster."]}, "run_times": ["r²SCAN+rVV10 relaxation, perturbation theory with a field and Allen–Feldman sums in our DFT code (103 atoms): 685 s on 16 vCPUs (AMD EPYC)."]}